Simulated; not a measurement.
{"formula": "TlLa2IO8", "space_group": "C2/m", "property": "orbital make-up of the electronic states", "method": {"name": "r²SCAN, with Löwdin's projections of the states", "program": "our DFT code", "known_error": "In our tests on 61 crystals, our DFT code and VASP agreed within 0.05 eV on a centre and 1 point on a share nine times in ten, but another choice of orbitals often changes a share by 10 to 60% of itself, and typically moves a centre by 0.1 eV, or by 0.3 for an early metal's d and 0.7 for a metal's p."}, "notes": ["Our DFT code projects the states on free atoms' orbitals, made orthogonal by Löwdin's method, and our own script averages over energy, so counts and shares are approximate.", "A shell's centre is the mean energy of the middle 80% of its filled states, over all its element's atoms, and its marks are the means around their 10% and 90% points. Its count includes its share of the bonds, so a formally empty shell has one too.", "What a shell has below the lowest energy that is counted, as in the 2s bands of N, O and F, is left out, so its count can be short.", "Energies are from the valence-band top, and states are counted down to −12 eV, or −17 for Tl 6s. A shell may have gaps between its marks, so its centre is a mean and needn't be a level. Weight in a distant band can pull a mark far out, and the centre too.", "The shares of the highest filled and the lowest empty state are means over any states that are degenerate with them. Those within 0.3 eV can differ, since a flatter band nearby can outweigh that state.", "The rest of the states lies in shells that aren't named, such as most elements' outer s, or in no orbital, as between the atoms. Most metals' empty p shells aren't projected on, so their neighbours' counts and shares take in part of that weight.", "The d shell of La is wide enough to take in part of the neighbours' states, so its weight in the filled states can be too high.", "The f shell of La is empty in the free atom, so its count is mixed in from other states, and its weight in the filled states depends much on the projection.", "r²SCAN puts the empty f levels of La too low, so their share of the lowest empty states can be too high.", "These states are calculated without spin–orbit coupling, which would split I 5p and Tl 6p.", "The remaining notes are on the crystal's structure and ground state.", "The gap in r²SCAN is typically 20 to 30% too narrow, by our tests."], "structure": {"cell": {"a": 6.714, "b": 7.244, "c": 7.511, "beta": 92.47}, "sites": [["Tl", "2a", 0, 0, 0], ["La", "4i", 0.4526, 0, 0.7405], ["I", "2c", 0, 0, 0.5], ["O", "4i", 0.2726, 0, 0.4603], ["O", "4i", 0.2952, 0, 0.0212], ["O", "8j", 0.0457, 0.1757, 0.6847]], "relaxed_in": "r²SCAN", "starting_structure": "a calculated one from the Alexandria database"}, "values": {"filled_shells": {"Tl 6s": {"electrons_per_atom": 0.9, "centre_eV": -5.32, "lower_mark_eV": -6.5, "upper_mark_eV": -3.8}, "Tl 6p": {"electrons_per_atom": 0.7, "centre_eV": -2.87, "lower_mark_eV": -4.3, "upper_mark_eV": -1.7}, "La 5d": {"electrons_per_atom": 1.1, "centre_eV": -2.89, "lower_mark_eV": -6.3, "upper_mark_eV": -1.2}, "La 4f": {"electrons_per_atom": 0.2, "centre_eV": -1.82, "lower_mark_eV": -4.6, "upper_mark_eV": -0.6}, "I 5p": {"electrons_per_atom": 1.4, "centre_eV": -5.95, "lower_mark_eV": -6.2, "upper_mark_eV": -5.5}, "O 2p": {"electrons_per_atom": 4.8, "centre_eV": -2.15, "lower_mark_eV": -5.2, "upper_mark_eV": -0.6}}, "shares_within_0.3_eV_of_the_valence_band_top_percent": {"O 2p": 97, "La 5d": 1, "La 4f": 1, "Tl 6p": 1, "the rest": 1}, "shares_within_0.3_eV_of_the_conduction_band_bottom_percent": {"O 2p": 34, "Tl 6s": 24, "La 5d": 6, "La 4f": 3, "Tl 6p": 1, "the rest": 33}, "shares_of_the_highest_filled_state_percent": {"O 2p": 97, "La 5d": 2, "the rest": 1}, "shares_of_the_lowest_empty_state_percent": {"O 2p": 33, "Tl 6s": 23, "La 5d": 5, "La 4f": 2, "the rest": 37}}, "ground_state": {"method": "r²SCAN", "program": "our DFT code", "energy_above_hull_meV_per_atom": 69, "magnetic_order": "none"}, "run_times": {"this_property": ["Our DFT code, r²SCAN single point with density of states (12 atoms, 100 k-points, 968-point k-mesh for the density of states): 22 s on 16 vCPUs (AMD EPYC)."]}}